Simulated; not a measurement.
{"formula": "MgCd2Br6", "space_group": "C2/m", "property": "Bader charges", "method": {"name": "r²SCAN+rVV10, with Bader's analysis of the density", "program": "our DFT code", "known_error": "In our tests on over 100 crystals, our DFT code's and VASP's mean charges of an element differed by 0.01 e in the median, and by about 0.3 e at most, in perchlorates, where our DFT code's match a calculation with all the electrons."}, "notes": ["Sites are numbered by element in the order of the structure's list, and are given only where an element's atoms differ by 0.05 e or more.", "A Bader charge is not an oxidation state: in a salt it's usually smaller, and in an alloy it also counts how the atoms share the space.", "Our own script averages the atoms' charges, and gives any maximum of the density on a bond between two like atoms of a non-metal or metalloid to those atoms.", "The remaining notes are on the crystal's structure and ground state.", "The gap of a halide in r²SCAN+rVV10 is typically 25 to 35% too narrow, by our tests."], "values": {"mean_charges_e": {"Mg": 1.71, "Cd": 1.08, "Br": -0.65}, "charges_of_unlike_sites_e": {"Br1": -0.65, "Br2": -0.54, "Br3": -0.75}, "mean_basin_volumes_Å3": {"Mg": 6.0, "Cd": 16.7, "Br": 35.4}}, "structure": {"cell": {"a": 16.945, "b": 3.927, "c": 7.78, "beta": 102.07}, "sites": [["Mg", "2a", 0, 0, 0], ["Cd", "4i", 0.3342, 0, 0.6683], ["Br", "4i", 0.1619, 0, 0.0786], ["Br", "4i", 0.1664, 0, 0.5833], ["Br", "4i", 0.5016, 0, 0.7631]], "relaxed_in": "r²SCAN+rVV10", "starting_structure": "a calculated one from the Alexandria database"}, "ground_state": {"method": "r²SCAN+rVV10", "program": "our DFT code", "energy_above_hull_meV_per_atom": 5, "magnetic_order": "none"}, "run_times": {"this_property": ["Our DFT code, r²SCAN+rVV10 single point with Bader charges (9 atoms, 160 k-points): 41 s on 4 vCPUs (Intel Xeon)."]}}